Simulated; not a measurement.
{"formula": "C2H4LiNaO5", "space_group": "P-1", "property": "orbital make-up of the electronic states", "method": {"name": "r²SCAN+rVV10, with Löwdin's projections of the states", "program": "our DFT code", "known_error": "In our tests on 61 crystals, our DFT code and VASP agreed within 0.05 eV on a centre and 1 point on a share nine times in ten, but another choice of orbitals often changes a share by 10 to 60% of itself, and typically moves a centre by 0.1 eV, or by 0.3 for an early metal's d and 0.7 for a metal's p."}, "notes": ["Our DFT code projects the states on free atoms' orbitals, made orthogonal by Löwdin's method, and our own script averages over energy, so counts and shares are approximate.", "A shell's centre is the mean energy of the middle 80% of its filled states, over all its element's atoms, and its marks are the means around their 10% and 90% points. Its count includes its share of the bonds, so a formally empty shell has one too.", "What a shell has below the lowest energy that is counted, as in the 2s bands of N, O and F, is left out, so its count can be short.", "Energies are from the valence-band top, and states are counted down to −12 eV. A shell may have gaps between its marks, so its centre is a mean and needn't be a level. Weight in a distant band can pull a mark far out, and the centre too.", "The shares of the highest filled and the lowest empty state are means over any states that are degenerate with them. Those within 0.3 eV can differ, since a flatter band nearby can outweigh that state.", "The rest of the states lies in shells that aren't named, such as most elements' outer s, or in no orbital, as between the atoms. Most metals' empty p shells aren't projected on, so their neighbours' counts and shares take in part of that weight.", "The remaining notes are on the crystal's structure and ground state.", "The gap in r²SCAN+rVV10 is typically 20 to 30% too narrow, by our tests."], "values": {"filled_shells": {"H 1s": {"electrons_per_atom": 0.6, "centre_eV": -5.63, "lower_mark_eV": -8.8, "upper_mark_eV": -0.4}, "C 2p": {"electrons_per_atom": 2.0, "centre_eV": -5.54, "lower_mark_eV": -8.6, "upper_mark_eV": -3.9}, "O 2p": {"electrons_per_atom": 4.8, "centre_eV": -2.78, "lower_mark_eV": -6.7, "upper_mark_eV": -0.4}}, "shares_within_0.3_eV_of_the_valence_band_top_percent": {"O 2p": 83, "H 1s": 11, "C 2p": 2, "the rest": 3}, "shares_within_0.3_eV_of_the_conduction_band_bottom_percent": {"C 2p": 53, "O 2p": 36, "H 1s": 1, "the rest": 10}, "shares_of_the_highest_filled_state_percent": {"O 2p": 83, "H 1s": 11, "C 2p": 2, "the rest": 3}, "shares_of_the_lowest_empty_state_percent": {"C 2p": 52, "O 2p": 36, "H 1s": 1, "the rest": 11}}, "structure": {"cell": {"a": 6.812, "b": 8.094, "c": 10.184, "alpha": 110.53, "beta": 96.58, "gamma": 91.93}, "sites": [["Na", "2i", 0.0967, 0.3531, 0.3503], ["Na", "2i", 0.4086, 0.6396, 0.647], ["Li", "2i", 0.2141, 0.9297, 0.8557], ["Li", "2i", 0.3229, 0.6287, 0.2029], ["H", "2i", 0.0393, 0.8888, 0.5053], ["H", "2i", 0.0696, 0.9326, 0.2618], ["H", "2i", 0.1322, 0.0341, 0.1647], ["H", "2i", 0.1321, 0.4702, 0.8761], ["H", "2i", 0.3068, 0.2939, 0.973], ["H", "2i", 0.3276, 0.0814, 0.4851], ["H", "2i", 0.4363, 0.0585, 0.7287], ["H", "2i", 0.4495, 0.0232, 0.1689], ["C", "2i", 0.0996, 0.7675, 0.4373], ["C", "2i", 0.2002, 0.6075, 0.9105], ["C", "2i", 0.2964, 0.2571, 0.0668], ["C", "2i", 0.3766, 0.2176, 0.5592], ["O", "2i", 0.041, 0.0346, 0.2326], ["O", "2i", 0.1271, 0.7601, 0.3155], ["O", "2i", 0.1336, 0.6511, 0.4898], ["O", "2i", 0.1833, 0.6793, 0.8177], ["O", "2i", 0.2667, 0.0946, 0.0456], ["O", "2i", 0.285, 0.6783, 0.034], ["O", "2i", 0.3157, 0.3792, 0.186], ["O", "2i", 0.3689, 0.3389, 0.5094], ["O", "2i", 0.4352, 0.9548, 0.7596], ["O", "2i", 0.4353, 0.237, 0.6857]], "relaxed_in": "r²SCAN+rVV10", "starting_structure": "a calculated one from the Materials Project"}, "ground_state": {"method": "r²SCAN+rVV10", "program": "our DFT code", "energy_above_hull_meV_per_atom": 85, "magnetic_order": "none"}, "run_times": {"this_property": ["Our DFT code, r²SCAN+rVV10 single point with density of states (52 atoms, 48 k-points, 432-point k-mesh for the density of states): 1.8 min on 16 vCPUs (AMD EPYC)."]}}